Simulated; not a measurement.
{"series": "Co(iPr-amd)2* (iPr-amd is N,N'-diisopropylacetamidinate, C8H17N2), on the clean faces of conductors", "what_changes": "the face", "about": "These values are gathered from the members' own records, and the series may have further members that aren't given here. A pair of members is compared in the methods that have both. The methods disagree on it if two put it in opposite orders, each by more than any stated margin, and it's otherwise too close to tell if one is within that margin. Signs are counted likewise. A percentage is null where the mean size is within the margin. Agreement between methods doesn't show that they're right.", "quantities": [{"quantity": "the energy of Co(iPr-amd)2(g) → Co(iPr-amd)2*, in eV", "methods_and_checks": ["Plane-wave PAW DFT. rev-vdW-DF2 made the structures and vibrations, from starts that learned potentials proposed, and r²SCAN+rVV10, optB88-vdW and RPBE are single points on those structures. optB88-vdW is close kin to rev-vdW-DF2, so their agreement shows little, and RPBE has no dispersion, so it binds large fragments too weakly. A star marks what is adsorbed. Each fragment is alone in its cell on a clean face, where a film that grows is crowded and rough. Energies are electronic, with no zero-point energy unless they say so. Against 9 binding energies of H, O and small molecules on Ru, Rh and Ir, derived from measurements, the mean absolute error was 0.33 eV (29% of the mean size) in rev-vdW-DF2, 0.49 (43%) in r²SCAN+rVV10, 0.33 (29%) in optB88-vdW and 0.29 (25%) in RPBE. In rev-vdW-DF2, all of them were too strong. RPBE's error is mostly that of NH₃ and two alkanes, which it binds too weakly or not at all. In rev-vdW-DF2, 7 differences between them of over 0.2 eV (0.61 on average) were 25% off, and 100% had the right sign. So rev-vdW-DF2 missed our pass mark (0.2 eV and 25%, with differences under 50% off and 85% right in sign). Trends between faces are barely tested. No measured case had a halogen, a precursor or a large ligand, or was on Mo or a compound. In all 26 whole reactions that were checked against tabulated enthalpies (of metal halides, carbonyls and RuO₄), all four methods put the way from the gaseous precursor to the film too far uphill, by a mean 1.6 to 1.9 eV a molecule (47% to 57% of the mean size). Their spread doesn't show this error, and how it's shared among the steps is unknown."], "members": [{"member": "Co(0001)", "note": "Each method takes the free molecule at its own lowest spin, with 1 unpaired electron in rev-vdW-DF2, but 3 in r²SCAN+rVV10 and 3 in RPBE. On the surface they all began from rev-vdW-DF2's spin, so one that favours another may bind it too weakly, by up to several tenths of an eV.", "rev-vdW-DF2": -3.02, "r²SCAN+rVV10": -3.11, "optB88-vdW": -3.23, "RPBE": 1.28}, {"member": "CoAl(110)", "note": "It has a moment, but r²SCAN+rVV10 would make the whole slab a magnet. So that method ran without spin, and its energy includes rev-vdW-DF2's change with spin, of -0.14 eV. It had the program's warning on its electronic state: unconfirmed state. The solid metal has r²SCAN+rVV10's own change with spin, which is larger than rev-vdW-DF2's. So no energy against it is given in that method where the surface takes rev-vdW-DF2's. Each method takes the free molecule at its own lowest spin, with 1 unpaired electron in rev-vdW-DF2, but 3 in r²SCAN+rVV10 and 3 in RPBE. On the surface they all began from rev-vdW-DF2's spin, so one that favours another may bind it too weakly, by up to several tenths of an eV.", "rev-vdW-DF2": -2.75, "optB88-vdW": -2.95, "RPBE": 0.74}, {"member": "CoSi(100)", "note": "It has a moment, but r²SCAN+rVV10 would make the whole slab a magnet. So that method ran without spin, and its energy includes rev-vdW-DF2's change with spin, of -0.08 eV. The solid metal has r²SCAN+rVV10's own change with spin, which is larger than rev-vdW-DF2's. So no energy against it is given in that method where the surface takes rev-vdW-DF2's. Each method takes the free molecule at its own lowest spin, with 1 unpaired electron in rev-vdW-DF2, but 3 in r²SCAN+rVV10 and 3 in RPBE. On the surface they all began from rev-vdW-DF2's spin, so one that favours another may bind it too weakly, by up to several tenths of an eV.", "rev-vdW-DF2": -4.35, "r²SCAN+rVV10": -3.99, "optB88-vdW": -4.43, "RPBE": -0.25}, {"member": "CoSi₂(110)", "note": "Each method takes the free molecule at its own lowest spin, with 1 unpaired electron in rev-vdW-DF2, but 3 in r²SCAN+rVV10 and 3 in RPBE. On the surface they all began from rev-vdW-DF2's spin, so one that favours another may bind it too weakly, by up to several tenths of an eV.", "rev-vdW-DF2": -2.75, "r²SCAN+rVV10": -2.38, "optB88-vdW": -2.88, "RPBE": 0.94}, {"member": "CoSi₂(111)", "note": "Each method takes the free molecule at its own lowest spin, with 1 unpaired electron in rev-vdW-DF2, but 3 in r²SCAN+rVV10 and 3 in RPBE. On the surface they all began from rev-vdW-DF2's spin, so one that favours another may bind it too weakly, by up to several tenths of an eV.", "rev-vdW-DF2": -2.97, "r²SCAN+rVV10": -3.02, "optB88-vdW": -3.19, "RPBE": 0.45}], "agreement": {"margin": 0.05, "all methods but RPBE": {"on_each_member's_sign": {"agree": 5, "disagree": 0}, "on_each_pair's_order": {"agree": 8, "disagree": 0, "too_close_to_tell": 2}}, "all methods": {"on_each_member's_sign": {"agree": 1, "disagree": 4}, "on_each_pair's_order": {"agree": 6, "disagree": 3, "too_close_to_tell": 1}}, "optB88-vdW against rev-vdW-DF2": {"on_each_member's_sign": {"agree": 5, "disagree": 0}, "on_each_pair's_order": {"agree": 8, "disagree": 0, "too_close_to_tell": 2}, "mean_difference": -0.168, "mean_absolute_difference_as_percent_of_the_mean_size": 5.3, "mean_absolute_difference_in_changes_between_members_as_percent_of_their_mean_size": 10.4}, "r²SCAN+rVV10 against rev-vdW-DF2": {"on_each_member's_sign": {"agree": 4, "disagree": 0}, "on_each_pair's_order": {"agree": 5, "disagree": 0, "too_close_to_tell": 1}, "mean_difference": 0.147, "mean_absolute_difference_as_percent_of_the_mean_size": 6.6, "mean_absolute_difference_in_changes_between_members_as_percent_of_their_mean_size": 36.9}, "RPBE against rev-vdW-DF2": {"on_each_member's_sign": {"agree": 1, "disagree": 4}, "on_each_pair's_order": {"agree": 6, "disagree": 2, "too_close_to_tell": 2}, "mean_difference": 3.8, "mean_absolute_difference_as_percent_of_the_mean_size": 119.9, "mean_absolute_difference_in_changes_between_members_as_percent_of_their_mean_size": 68.3}}}]}